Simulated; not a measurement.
{"formula": "CuCrHfS4", "space_group": "Imma", "property": "refractive index and optical absorption", "method": {"name": "r²SCAN by independent particles, moved to HSE06's gap, without excitons, local fields, phonons or spin–orbit coupling", "program": "dft", "known_error": "We have no test on magnets, and in our tests on 54 other crystals with direct gaps over 1.2 eV, it missed the refractive index measured below the gap by 3% on average."}, "notes": ["HSE06 can open a false gap in a magnetic chalcogenide, pnictide or intermetallic compound of V, Cr, Fe, Co or Ni that is really a metal, or make a real gap far too wide: in one of our tests three times the measured one.", "The onsets share the error of HSE06's gap. In our tests on 44 magnetic insulators of 3d metals, HSE06 missed the measured gap, mostly an edge of absorption, by 0.7 eV on average, and was usually too wide.", "The remaining notes are on the crystal's structure and ground state.", "r²SCAN can choose the wrong magnetic order, or give one to a crystal that really has none."], "caution": "Some of these results are doubtful; see the notes after them.", "values": {"refractive_index_at_long_wavelengths": 3.11, "electronic_permittivity": 9.67, "refractive_index_at_589_nm": 3.64, "refractive_index_at_589_nm_by_polarisation": {"along a": 3.46, "along b": 3.92, "along c": 3.53}, "birefringence_at_long_wavelengths": 0.11, "birefringence_at_589_nm": 0.463, "abbe_number": null, "onset_of_direct_absorption_at_1_per_μm_eV": 1.16, "onset_above_band_gap_eV": 0.06, "onset_of_direct_absorption_at_10_per_μm_eV": 2.13, "direct_absorption_at_589_nm_per_μm": 9.6, "efficiency_of_an_ideal_solar_cell_0.5_μm_thick_by_direct_absorption_percent": 30.5}, "structure": {"cell": {"a": 7.184, "b": 7.208, "c": 10.077}, "sites": [["Cu", "4e", 0, 0.25, 0.6302], ["Cr", "4c", 0.25, 0.25, 0.25], ["Hf", "4a", 0, 0, 0], ["S", "8h", 0, 0.0201, 0.2507], ["S", "8i", 0.2473, 0.25, 0.0075]], "relaxed_in": "r²SCAN", "starting_structure": "a calculated one from the Materials Project"}, "ground_state": {"method": "r²SCAN", "program": "dft", "energy_above_hull_meV_per_atom": 0, "magnetic_order": "antiferromagnetic"}, "notes_on_the_results": {"notes": ["Every transition is moved up by 0.63 eV, which makes the least direct gap 1.10 eV, as in HSE06. That is also its band gap.", "The transition across r²SCAN's least direct gap is weak: its Kane energy 2|p|²/m is 0.35 eV, as a mean over polarisations (0.00 along a, 0.14 along b and 0.90 along c). That is summed over the 2 transitions within about 0.03 eV of the lowest. The first transition at that point whose mean Kane energy is 1 eV or more lies 0.86 eV higher.", "Some polarisation reaches 1 per μm at 1.12 eV, and at 1.40 eV all of them do, a spread of 0.27 eV. By axis, it is first reached at 1.16 eV along a, 1.40 eV along b and 1.12 eV along c.", "Up to 8 eV, the mean ε₂, smoothed, has peaks of 11 at 3.0 eV and 6.8 at 5.9 eV.", "Light of 589 nm lies above the direct gap, so the index there is the real part of a complex one, which we haven't tested and which can change fast with the wavelength. The mean index rises by 0.0989 from 656 to 486 nm, for an Abbe number of 26.7, which doesn't count, since the crystal absorbs at or near those wavelengths.", "Sunlight (AM1.5G) offers 44.2 mA/cm² above the band gap of 1.10 eV, of which a film 500 nm thick on a mirror, with no reflection at its front, absorbs 41.1. With only the radiative loss of a perfect absorber with that gap, a film's efficiency would be 30.5%. That is as uncertain as the absorption near the edge.", "The shift exceeds the gap that it corrects, so the strength of the absorption near the edge is uncertain. Where that absorption is strong, the index is uncertain too, even at long wavelengths. In a magnet one shift for all transitions is crude, and those within an ion's own shell, which colour many such crystals, are missing.", "The remaining notes are on the crystal's structure and ground state.", "The crystal's relaxation began in space group Ima2 with 14 atoms in the primitive cell, and ended within 0.03 Å of the higher symmetry of space group Imma.", "Without a U, the gap in r²SCAN of a compound with moments on an open d shell can be several times too narrow."]}, "run_times": {"this_property": ["HSE06 single point with band energies (28 atoms, 18 k-points, bands at 2 k-points, spin-polarised): 69 s on 32 vCPUs (AMD EPYC).", "r²SCAN single point with independent-particle optics, 2 runs (28 atoms, 72 k-points, spin-polarised): 1.9 min (1 k-point for the optics, 74 empty bands) and 43 min (142 empty bands) on 16 vCPUs (AMD EPYC).", "Together these used 13 vCPU-hours."]}}